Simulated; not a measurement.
{"formula": "Cu6Zn5Ga", "space_group": "Cmmm", "property": "electric field gradients and quadrupole couplings", "method": {"name": "r²SCAN", "program": "dft", "known_error": "In our tests on 74 crystals, 83 quadrupole couplings of various elements lay typically 10% from the measured ones, and within 25% four times in five, though small ones can be far off."}, "notes": ["The gradients are for atoms at rest. Vzz is the tensor's principal value of largest size. A coupling is the size of eQVzz/h, for the isotope's tabulated quadrupole moment Q (Stone, IAEA, INDC(NDS)-0833, 2021). A site's number counts its element's sites in the structure's order."], "caution": "Some of these results are doubtful; see the notes after them.", "values": {"sites": {"Cu1": {"Vzz_1e21_V_per_m2": 0.51, "asymmetry": 0.98, "isotope": "63Cu", "quadrupole_coupling_size_MHz": 2.71, "highest_NQR_line_MHz": 1.56}, "Cu2": {"Vzz_1e21_V_per_m2": 0.44, "asymmetry": 0.14, "Vzz_axis": "along its bonds to Ga and Zn", "isotope": "63Cu", "quadrupole_coupling_size_MHz": 2.32, "highest_NQR_line_MHz": 1.16}, "Zn1": {"Vzz_1e21_V_per_m2": 1.03, "asymmetry": 0.35, "isotope": "67Zn", "quadrupole_coupling_size_MHz": 3.03, "highest_NQR_line_MHz": 0.887}, "Zn2": {"Vzz_1e21_V_per_m2": null}, "Zn3": {"Vzz_1e21_V_per_m2": -0.61, "asymmetry": 0.07, "isotope": "67Zn", "quadrupole_coupling_size_MHz": 1.8, "highest_NQR_line_MHz": 0.539}, "Ga": {"Vzz_1e21_V_per_m2": null}}}, "structure": {"cell": {"a": 4.14, "b": 12.425, "c": 5.845}, "sites": [["Cu", "4k", 0, 0, 0.2511], ["Cu", "8n", 0, 0.3339, 0.2489], ["Zn", "2b", 0.5, 0, 0], ["Zn", "4i", 0, 0.167, 0], ["Zn", "4j", 0, 0.1691, 0.5], ["Ga", "2c", 0.5, 0, 0.5]], "relaxed_in": "r²SCAN", "starting_structure": "a calculated one from the Alexandria database"}, "ground_state": {"method": "r²SCAN", "program": "dft", "energy_above_hull_meV_per_atom": 13, "magnetic_order": "none"}, "notes_on_the_results": {"notes": ["In 10²¹ V/m², Vzz comes out as +0.09 (asymmetry 0.20) at Zn2 and −0.22 (asymmetry 0.72) at Ga. That isn't given as a value, since it changes much with the k-points.", "At Cu1, a coarser mesh of k-points changes the gradient by 10%.", "At Cu2, a coarser mesh of k-points changes the gradient by 15%.", "By Löwdin's projections, Cu1's d orbitals hold 9.79 electrons, and dxy + dx²−y² − (dxz + dyz)/2 − dz² is +0.02, with z along the axis of Vzz; Cu2's d orbitals hold 9.81 electrons, and dxy + dx²−y² − (dxz + dyz)/2 − dz² is +0.02, with z along the axis of Vzz. These counts move charge from anions to cations, so they compare only between sites with like neighbours, and to about 0.03 electron. A positive imbalance makes Vzz more positive, but uneven p orbitals, which aren't counted, often outweigh it.", "At Zn1 and Zn3, a coarser mesh of k-points may change the gradient by up to a quarter, or by 0.04 × 10²¹ V/m² where it is small.", "Where the asymmetry is near 1, Vzz's sign and axis say little."]}, "run_times": {"this_property": ["r²SCAN single point with electric field gradients (12 atoms, 1,200 k-points): 25 s on 16 vCPUs (AMD EPYC).", "r²SCAN single point with electric field gradients (12 atoms, 576 k-points): 40 s on 4 vCPUs (AMD EPYC).", "r²SCAN single point (12 atoms, 576 k-points): 60 s on 4 vCPUs (AMD EPYC).", "Together these used 13 vCPU-minutes."]}}